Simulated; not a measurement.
{"material": "amorphous Hf₀.₈La₀.₂O₁.₉ on In₂AsP", "family": "amorphous insulators on silicon, germanium and other cubic channels", "design": {"channel": "In2AsP", "host": "Hf", "guest": "La", "share": 0.2, "nitrogen": 0}, "what": "one periodic stack of amorphous Hf₀.₈La₀.₂O₁.₉ and In₂AsP(001), with two interfaces", "formula": "Hf40In48La10As20O107P20", "method": "A stack is periodic, with two abrupt interfaces on In₂AsP(001), and has no native oxide, interlayer, hydrogen or fixed charge. Both of the channel's faces end in In. The insulator has just enough extra anions to take the electrons of the faces' cut bonds. The channel is an unstrained, ordered cell of eight atoms, and not a random alloy. The insulator was melted and quenched between the faces by the learned potential PET-MAD, with every mass set to 25 u, under restraints that keep the channel whole, its back bonds free of anions, the anions apart and the film unpolarised. Then r²SCAN relaxed it for up to about eight steps at one k-point, with the channel's inner planes held, and lined up the two sides by the potentials at their atoms. The insulator's edges are medians over 6 cells of the glass alone, which PET-MAD quenched and r²SCAN relaxed. They are from PBE0 with 1/ε∞ of exact exchange, in one snapshot of PET-MAD's zero-point and 300 K vibrations. The channel's edges are HSE06's at r²SCAN's lattice, with the valence edge raised as spin–orbit coupling raises r²SCAN's. The code is our DFT code, but for the channel's lattice and spin–orbit shift and the glass's ε∞, which are VASP's.", "check_against_measurements": {"summary": "This method failed its check, against internal photoemission from one group on 12 channels and photoemission from seven groups on silicon. Between channels, a change in the insulator's conduction edge over the channel's valence edge was 0.68 eV off (root mean square), where 0.5 was allowed and predicting no change gives 0.70. A change of insulator was 0.69 eV off for electrons, against 0.64, and 0.87 for holes, against 0.92. Without silica, both were about twice as far off as predicting no change. Against internal photoemission, the conduction edges of insulators other than silica lay 0.5 eV too low on silicon, on average, and 0.5 eV too high on germanium. Barriers for holes were 0.7 eV too high on average, and Al₂O₃'s and HfO₂'s on silicon 0.9 to 2.3 eV too high. Nine of the alloy channels weren't compared, SiGe among them. The channel's gap, which the barrier for electrons subtracts, is unchecked, as are the density, the permittivity and the bonds.", "properties": {}}, "caveats": ["The potential feels no long-range field, and it sets where the ions near the interface end up, and so the interface's dipole. Melting eight pairs again in r²SCAN moved their mean barriers by up to 0.7 eV, and the standard errors leave that out.", "A stack has a gap if r²SCAN gives it over 0.3 eV at its one k-point. The others are averaged in, and the mean is unsound if they are the majority.", "By our own rule, a cell is partly crystallised if its cations' strongest Bragg peak is over half a perfect crystal's. Glassy ones have 0.15 to 0.4 of it, and some lie between.", "The hybrid's gaps of these glasses can miss those of real films by about 2 eV either way. Silica's is 9.9 eV against a measured 8.9 (Afanas'ev and Stesmans, 2000)."], "this_stack": {"electron_barrier_ev": 2.861, "hole_barrier_ev": 2.608, "r2scan_gap_at_one_k_point_ev": 1.428}, "mean_of_all_stacks": {"electron_barrier_ev": 3.024, "hole_barrier_ev": 2.449, "percent_with_a_gap": 100.0}, "partly_crystallised": false, "strongest_bragg_peak_of_the_cations": 0.264, "mean_atom_of_the_channel_faces": {"bonds_to_insulator_anions": 2.375, "bonds_to_insulator_cations": 0.062, "bonds_along_the_face": 0.0, "share_with_under_four_bonds": 0.0}, "largest_force_left_ev_angstrom": 0.035, "quench_ps": 14.1, "structure_from_learned_potential": {"lattice_angstrom": [[12.012, 0.0, 0.0], [0.0, 12.012, 0.0], [0.0, 0.0, 31.91]], "sites_fractional": [["In", 0.0111, 0.0398, 0.4656], ["In", 0.2259, 0.2457, 0.4683], ["In", 0.0127, 0.5113, 0.4749], ["In", 0.2433, 0.7217, 0.4588], ["In", 0.5552, 0.9927, 0.4916], ["In", 0.7271, 0.2546, 0.4897], ["In", 0.5277, 0.4799, 0.4581], ["In", 0.7167, 0.7215, 0.4793], ["P", 0.1192, 0.3805, 0.4217], ["As", 0.3835, 0.1158, 0.4329], ["P", 0.1278, 0.8822, 0.427], ["As", 0.3805, 0.6052, 0.4163], ["P", 0.6479, 0.3535, 0.4175], ["As", 0.8601, 0.1434, 0.4249], ["P", 0.6324, 0.8754, 0.4284], ["As", 0.8739, 0.6303, 0.4285], ["In", 0.0007, 0.2495, 0.3761], ["In", 0.2556, 0.0061, 0.3786], ["In", 0.0026, 0.7539, 0.3785], ["In", 0.2387, 0.4928, 0.3727], ["In", 0.4973, 0.2398, 0.3779], ["In", 0.7475, 0.0021, 0.3781], ["In", 0.5087, 0.7553, 0.3776], ["In", 0.7543, 0.5041, 0.3761], ["P", 0.125, 0.125, 0.3294], ["As", 0.375, 0.375, 0.3294], ["P", 0.125, 0.625, 0.3294], ["As", 0.375, 0.875, 0.3294], ["P", 0.625, 0.125, 0.3294], ["As", 0.875, 0.375, 0.3294], ["P", 0.625, 0.625, 0.3294], ["As", 0.875, 0.875, 0.3294], ["In", 0.004, 0.0, 0.2823], ["In", 0.246, 0.25, 0.2823], ["In", 0.004, 0.5, 0.2823], ["In", 0.246, 0.75, 0.2823], ["In", 0.504, 0.0, 0.2823], ["In", 0.746, 0.25, 0.2823], ["In", 0.504, 0.5, 0.2823], ["In", 0.746, 0.75, 0.2823], ["P", 0.125, 0.375, 0.2353], ["As", 0.375, 0.125, 0.2353], ["P", 0.125, 0.875, 0.2353], ["As", 0.375, 0.625, 0.2353], ["P", 0.625, 0.375, 0.2353], ["As", 0.875, 0.125, 0.2353], ["P", 0.625, 0.875, 0.2353], ["As", 0.875, 0.625, 0.2353], ["In", 0.004, 0.25, 0.1882], ["In", 0.246, 0.0, 0.1882], ["In", 0.004, 0.75, 0.1882], ["In", 0.246, 0.5, 0.1882], ["In", 0.504, 0.25, 0.1882], ["In", 0.746, 0.0, 0.1882], ["In", 0.504, 0.75, 0.1882], ["In", 0.746, 0.5, 0.1882], ["P", 0.125, 0.125, 0.1412], ["As", 0.375, 0.375, 0.1412], ["P", 0.125, 0.625, 0.1412], ["As", 0.375, 0.875, 0.1412], ["P", 0.625, 0.125, 0.1412], ["As", 0.875, 0.375, 0.1412], ["P", 0.625, 0.625, 0.1412], ["As", 0.875, 0.875, 0.1412], ["In", 0.009, 0.0009, 0.0926], ["In", 0.2501, 0.2439, 0.0922], ["In", 0.01, 0.4977, 0.0943], ["In", 0.2501, 0.7434, 0.095], ["In", 0.5095, 0.9995, 0.0941], ["In", 0.746, 0.2502, 0.0921], ["In", 0.5086, 0.497, 0.0946], ["In", 0.7441, 0.7512, 0.0944], ["P", 0.1367, 0.3814, 0.0447], ["As", 0.3811, 0.1145, 0.0454], ["P", 0.1292, 0.8632, 0.0481], ["As", 0.3859, 0.6266, 0.0458], ["P", 0.6138, 0.368, 0.0456], ["As", 0.8873, 0.1346, 0.0451], ["P", 0.632, 0.8784, 0.0441], ["As", 0.8709, 0.6203, 0.0484], ["In", 0.9847, 0.293, 0.9993], ["In", 0.2657, 0.9659, 0.0015], ["In", 0.9805, 0.7621, 0.0048], ["In", 0.2888, 0.4791, 0.9983], ["In", 0.499, 0.2336, 0.9921], ["In", 0.7597, 0.0031, 0.9992], ["In", 0.4933, 0.7705, 0.9995], ["In", 0.7404, 0.4926, 0.0044], ["O", 0.9091, 0.2462, 0.7542], ["O", 0.1247, 0.2881, 0.7641], ["Hf", 0.5139, 0.6433, 0.6299], ["O", 0.1958, 0.1852, 0.8801], ["O", 0.9451, 0.5309, 0.9099], ["Hf", 0.03, 0.2215, 0.8893], ["Hf", 0.0163, 0.9738, 0.8268], ["Hf", 0.2555, 0.8276, 0.8176], ["O", 0.1073, 0.0475, 0.7691], ["O", 0.1209, 0.863, 0.6689], ["O", 0.9067, 0.906, 0.9836], ["Hf", 0.7452, 0.4623, 0.8086], ["Hf", 0.3485, 0.3532, 0.6332], ["Hf", 0.6212, 0.0212, 0.7082], ["Hf", 0.8612, 0.9835, 0.66], ["O", 0.6415, 0.1492, 0.746], ["O", 0.0808, 0.4986, 0.7904], ["Hf", 0.8833, 0.3726, 0.7078], ["O", 0.5702, 0.8619, 0.6757], ["O", 0.4414, 0.7628, 0.5938], ["Hf", 0.5543, 0.8446, 0.8004], ["O", 0.308, 0.4011, 0.804], ["La", 0.2522, 0.1748, 0.8082], ["O", 0.8694, 0.2443, 0.9136], ["O", 0.1864, 0.1226, 0.6933], ["O", 0.1369, 0.625, 0.7188], ["La", 0.2337, 0.4589, 0.7328], ["Hf", 0.4038, 0.8394, 0.7114], ["O", 0.6972, 0.0853, 0.5118], ["O", 0.7172, 0.5497, 0.9429], ["Hf", 0.3601, 0.1294, 0.6876], ["O", 0.9175, 0.6875, 0.8079], ["O", 0.567, 0.5957, 0.5699], ["O", 0.8646, 0.6109, 0.6119], ["O", 0.9895, 0.4731, 0.6755], ["O", 0.5679, 0.6324, 0.4853], ["La", 0.1441, 0.8201, 0.5493], ["Hf", 0.2161, 0.534, 0.5505], ["Hf", 0.706, 0.7649, 0.681], ["O", 0.4769, 0.7284, 0.7625], ["O", 0.8702, 0.4518, 0.766], ["Hf", 0.3458, 0.137, 0.5646], ["O", 0.9497, 0.9648, 0.5194], ["Hf", 0.9894, 0.3512, 0.8025], ["O", 0.2856, 0.7711, 0.8814], ["O", 0.439, 0.2119, 0.8368], ["La", 0.6267, 0.2591, 0.6436], ["O", 0.9942, 0.1815, 0.8288], ["Hf", 0.7085, 0.9259, 0.8729], ["O", 0.6684, 0.3428, 0.91], ["La", 0.0408, 0.6876, 0.6526], ["O", 0.6861, 0.4083, 0.5866], ["Hf", 0.8154, 0.4193, 0.9112], ["O", 0.5329, 0.5288, 0.8754], ["Hf", 0.0715, 0.3632, 0.6354], ["O", 0.5769, 0.7751, 0.8629], ["O", 0.0787, 0.2328, 0.5926], ["O", 0.5183, 0.1908, 0.923], ["O", 0.6767, 0.3134, 0.807], ["O", 0.8552, 0.2135, 0.5385], ["O", 0.3807, 0.5277, 0.5359], ["O", 0.0303, 0.0548, 0.9025], ["Hf", 0.0051, 0.2962, 0.5411], ["O", 0.4465, 0.2881, 0.6785], ["O", 0.3708, 0.1729, 0.7481], ["O", 0.3219, 0.7652, 0.515], ["O", 0.0734, 0.1865, 0.4965], ["O", 0.5128, 0.938, 0.7474], ["O", 0.7375, 0.3557, 0.6858], ["O", 0.801, 0.7892, 0.8965], ["La", 0.4499, 0.3707, 0.8951], ["Hf", 0.068, 0.6659, 0.773], ["O", 0.985, 0.0226, 0.6983], ["La", 0.1266, 0.0547, 0.6273], ["O", 0.928, 0.0469, 0.6078], ["O", 0.2261, 0.0979, 0.9642], ["O", 0.6817, 0.12, 0.8702], ["Hf", 0.8371, 0.8083, 0.7685], ["O", 0.662, 0.1521, 0.9847], ["Hf", 0.7107, 0.1844, 0.9257], ["O", 0.8654, 0.9842, 0.8583], ["O", 0.3698, 0.0043, 0.8936], ["O", 0.9794, 0.7732, 0.7297], ["O", 0.089, 0.38, 0.8574], ["O", 0.3044, 0.1787, 0.6253], ["O", 0.1413, 0.8925, 0.9384], ["Hf", 0.2093, 0.0345, 0.9094], ["O", 0.2262, 0.6572, 0.8036], ["O", 0.2139, 0.3568, 0.6737], ["O", 0.6634, 0.7441, 0.6174], ["O", 0.0915, 0.8322, 0.792], ["O", 0.5727, 0.8359, 0.5265], ["O", 0.0697, 0.3272, 0.941], ["O", 0.8514, 0.8137, 0.6523], ["Hf", 0.8395, 0.0451, 0.5514], ["O", 0.5937, 0.9967, 0.8257], ["O", 0.3488, 0.9631, 0.6767], ["O", 0.1715, 0.6588, 0.588], ["O", 0.9861, 0.7387, 0.9376], ["Hf", 0.0534, 0.1669, 0.7277], ["O", 0.7941, 0.661, 0.536], ["O", 0.4771, 0.0466, 0.5488], ["O", 0.4245, 0.4737, 0.7302], ["O", 0.1336, 0.6345, 0.5006], ["O", 0.4635, 0.2903, 0.5886], ["La", 0.51, 0.3076, 0.7663], ["O", 0.6152, 0.5065, 0.7741], ["La", 0.5566, 0.9195, 0.5998], ["O", 0.867, 0.3787, 0.8459], ["O", 0.0164, 0.831, 0.8694], ["O", 0.9072, 0.9602, 0.7793], ["Hf", 0.213, 0.504, 0.8344], ["O", 0.374, 0.8606, 0.9645], ["O", 0.4492, 0.4868, 0.6244], ["Hf", 0.5316, 0.5951, 0.7319], ["Hf", 0.5053, 0.0901, 0.8722], ["Hf", 0.8227, 0.7614, 0.5865], ["Hf", 0.9187, 0.6767, 0.8747], ["O", 0.5271, 0.7188, 0.9384], ["Hf", 0.6317, 0.6363, 0.8977], ["Hf", 0.5252, 0.4342, 0.5618], ["O", 0.2668, 0.8592, 0.7503], ["O", 0.585, 0.3705, 0.5089], ["Hf", 0.471, 0.7031, 0.533], ["O", 0.5213, 0.0896, 0.6644], ["O", 0.7233, 0.7099, 0.7401], ["Hf", 0.0998, 0.9037, 0.7291], ["O", 0.9856, 0.7986, 0.5863], ["O", 0.4103, 0.8743, 0.8297], ["O", 0.1125, 0.4209, 0.5219], ["O", 0.7528, 0.9241, 0.5806], ["O", 0.6227, 0.61, 0.6786], ["O", 0.8554, 0.3895, 0.9742], ["O", 0.2651, 0.4702, 0.8925], ["Hf", 0.8211, 0.4968, 0.5689], ["O", 0.2116, 0.4278, 0.5999], ["O", 0.9516, 0.4067, 0.5915], ["O", 0.9884, 0.2573, 0.6768], ["O", 0.1746, 0.5939, 0.9563], ["O", 0.1898, 0.9736, 0.8416], ["O", 0.417, 0.6885, 0.6827], ["O", 0.3038, 0.2465, 0.5247], ["O", 0.7608, 0.916, 0.7148], ["O", 0.4001, 0.3736, 0.9674], ["O", 0.57, 0.9519, 0.9091], ["La", 0.7689, 0.1386, 0.8026], ["Hf", 0.1531, 0.736, 0.9183], ["Hf", 0.1051, 0.477, 0.9169], ["O", 0.7326, 0.0833, 0.66], ["Hf", 0.4418, 0.8425, 0.9019], ["O", 0.887, 0.4288, 0.5143], ["O", 0.099, 0.6207, 0.8734], ["O", 0.7244, 0.841, 0.8123], ["Hf", 0.9346, 0.9152, 0.9206], ["O", 0.2317, 0.0111, 0.5689], ["O", 0.7834, 0.0084, 0.9314], ["O", 0.7676, 0.5706, 0.861]]}, "structure_after_r2scan": {"lattice_angstrom": [[12.012, 0.0, 0.0], [0.0, 12.012, 0.0], [0.0, 0.0, 31.91]], "sites_fractional": [["In", 0.009, 0.0356, 0.4654], ["In", 0.2194, 0.244, 0.4684], ["In", 0.9983, 0.5038, 0.4743], ["In", 0.2335, 0.7173, 0.4594], ["In", 0.5494, 0.9984, 0.493], ["In", 0.7346, 0.2641, 0.4909], ["In", 0.5205, 0.4811, 0.4584], ["In", 0.7075, 0.7182, 0.4779], ["P", 0.1141, 0.3793, 0.4217], ["As", 0.3807, 0.116, 0.4338], ["P", 0.1253, 0.8807, 0.4261], ["As", 0.3744, 0.6048, 0.4167], ["P", 0.6459, 0.3553, 0.4189], ["As", 0.8581, 0.1429, 0.4259], ["P", 0.6268, 0.8771, 0.4292], ["As", 0.8674, 0.6298, 0.4284], ["In", 0.9981, 0.2463, 0.3763], ["In", 0.255, 0.0052, 0.379], ["In", 0.0001, 0.7518, 0.3786], ["In", 0.2356, 0.4899, 0.3728], ["In", 0.4971, 0.2399, 0.3789], ["In", 0.7463, 0.0006, 0.379], ["In", 0.5064, 0.7539, 0.3785], ["In", 0.7515, 0.5021, 0.3763], ["P", 0.125, 0.125, 0.3294], ["As", 0.375, 0.375, 0.3294], ["P", 0.125, 0.625, 0.3294], ["As", 0.375, 0.875, 0.3294], ["P", 0.625, 0.125, 0.3294], ["As", 0.875, 0.375, 0.3294], ["P", 0.625, 0.625, 0.3294], ["As", 0.875, 0.875, 0.3294], ["In", 0.004, 0.0, 0.2823], ["In", 0.246, 0.25, 0.2823], ["In", 0.004, 0.5, 0.2823], ["In", 0.246, 0.75, 0.2823], ["In", 0.504, 0.0, 0.2823], ["In", 0.746, 0.25, 0.2823], ["In", 0.504, 0.5, 0.2823], ["In", 0.746, 0.75, 0.2823], ["P", 0.125, 0.375, 0.2353], ["As", 0.375, 0.125, 0.2353], ["P", 0.125, 0.875, 0.2353], ["As", 0.375, 0.625, 0.2353], ["P", 0.625, 0.375, 0.2353], ["As", 0.875, 0.125, 0.2353], ["P", 0.625, 0.875, 0.2353], ["As", 0.875, 0.625, 0.2353], ["In", 0.004, 0.25, 0.1882], ["In", 0.246, 0.0, 0.1882], ["In", 0.004, 0.75, 0.1882], ["In", 0.246, 0.5, 0.1882], ["In", 0.504, 0.25, 0.1882], ["In", 0.746, 0.0, 0.1882], ["In", 0.504, 0.75, 0.1882], ["In", 0.746, 0.5, 0.1882], ["P", 0.125, 0.125, 0.1412], ["As", 0.375, 0.375, 0.1412], ["P", 0.125, 0.625, 0.1412], ["As", 0.375, 0.875, 0.1412], ["P", 0.625, 0.125, 0.1412], ["As", 0.875, 0.375, 0.1412], ["P", 0.625, 0.625, 0.1412], ["As", 0.875, 0.875, 0.1412], ["In", 0.0051, 0.0037, 0.0925], ["In", 0.2466, 0.2467, 0.0921], ["In", 0.0074, 0.5, 0.0942], ["In", 0.2463, 0.7467, 0.0948], ["In", 0.5052, 0.0028, 0.0937], ["In", 0.7435, 0.2518, 0.0916], ["In", 0.5046, 0.5003, 0.0944], ["In", 0.7412, 0.7533, 0.0944], ["P", 0.1303, 0.3821, 0.0445], ["As", 0.3738, 0.1165, 0.0451], ["P", 0.1219, 0.8639, 0.0479], ["As", 0.379, 0.6279, 0.0459], ["P", 0.6073, 0.3687, 0.0459], ["As", 0.882, 0.1349, 0.0441], ["P", 0.6237, 0.8774, 0.044], ["As", 0.8662, 0.6216, 0.0487], ["In", 0.9754, 0.295, 0.9991], ["In", 0.2544, 0.9707, 0.0013], ["In", 0.9725, 0.7637, 0.0041], ["In", 0.2772, 0.4845, 0.9983], ["In", 0.4898, 0.239, 0.9926], ["In", 0.7489, 0.0037, 0.9995], ["In", 0.4801, 0.774, 0.9991], ["In", 0.7312, 0.4977, 0.005], ["O", 0.8941, 0.2524, 0.7553], ["O", 0.1095, 0.2933, 0.7649], ["Hf", 0.4953, 0.6438, 0.6305], ["O", 0.1804, 0.1874, 0.8808], ["O", 0.9323, 0.5331, 0.9098], ["Hf", 0.0156, 0.2245, 0.8895], ["Hf", 0.0017, 0.9758, 0.8268], ["Hf", 0.2422, 0.8305, 0.8168], ["O", 0.0908, 0.0528, 0.7699], ["O", 0.0962, 0.8678, 0.6705], ["O", 0.8954, 0.9062, 0.9837], ["Hf", 0.7288, 0.4681, 0.8103], ["Hf", 0.3302, 0.3549, 0.6327], ["Hf", 0.6089, 0.0231, 0.7086], ["Hf", 0.8483, 0.9812, 0.6606], ["O", 0.6323, 0.1498, 0.7466], ["O", 0.0665, 0.5023, 0.7909], ["Hf", 0.8648, 0.3776, 0.7085], ["O", 0.5554, 0.8657, 0.6764], ["O", 0.4257, 0.7636, 0.594], ["Hf", 0.5389, 0.8508, 0.8006], ["O", 0.2939, 0.4035, 0.8044], ["La", 0.2383, 0.1809, 0.8087], ["O", 0.8564, 0.2485, 0.9154], ["O", 0.1713, 0.129, 0.6941], ["O", 0.1221, 0.6267, 0.7191], ["La", 0.2206, 0.4629, 0.7331], ["Hf", 0.3868, 0.845, 0.7121], ["O", 0.6934, 0.0892, 0.5108], ["O", 0.7062, 0.5557, 0.9437], ["Hf", 0.3454, 0.134, 0.6887], ["O", 0.9017, 0.6899, 0.8081], ["O", 0.5504, 0.5953, 0.5707], ["O", 0.84, 0.6043, 0.6121], ["O", 0.97, 0.4775, 0.6751], ["O", 0.5566, 0.6356, 0.4856], ["La", 0.1224, 0.8186, 0.5481], ["Hf", 0.1995, 0.5345, 0.5502], ["Hf", 0.6883, 0.7664, 0.6807], ["O", 0.4569, 0.7346, 0.7641], ["O", 0.8525, 0.4567, 0.7669], ["Hf", 0.3327, 0.1374, 0.5654], ["O", 0.9487, 0.9571, 0.5188], ["Hf", 0.9738, 0.3567, 0.8029], ["O", 0.271, 0.7747, 0.8814], ["O", 0.4237, 0.2178, 0.8394], ["La", 0.609, 0.2593, 0.6435], ["O", 0.9786, 0.188, 0.8294], ["Hf", 0.6948, 0.9309, 0.873], ["O", 0.6556, 0.3468, 0.9139], ["La", 0.0212, 0.689, 0.6531], ["O", 0.6694, 0.4043, 0.587], ["Hf", 0.8029, 0.4223, 0.9127], ["O", 0.5262, 0.5309, 0.8748], ["Hf", 0.0533, 0.3657, 0.636], ["O", 0.5631, 0.7787, 0.8628], ["O", 0.0648, 0.2311, 0.5953], ["O", 0.505, 0.1946, 0.925], ["O", 0.6584, 0.3196, 0.8086], ["O", 0.8526, 0.2032, 0.5413], ["O", 0.3639, 0.5267, 0.5359], ["O", 0.0138, 0.0582, 0.9021], ["Hf", 0.9977, 0.2883, 0.5423], ["O", 0.4286, 0.2926, 0.6792], ["O", 0.3566, 0.1781, 0.7493], ["O", 0.305, 0.7616, 0.5162], ["O", 0.0682, 0.1828, 0.4969], ["O", 0.4975, 0.9432, 0.7475], ["O", 0.7191, 0.3554, 0.6874], ["O", 0.7876, 0.7946, 0.8965], ["La", 0.4368, 0.3754, 0.8958], ["Hf", 0.0528, 0.6679, 0.7731], ["O", 0.9673, 0.0298, 0.6994], ["La", 0.1168, 0.0508, 0.6291], ["O", 0.9174, 0.0357, 0.6075], ["O", 0.2068, 0.1001, 0.9644], ["O", 0.6661, 0.1252, 0.872], ["Hf", 0.8182, 0.807, 0.7686], ["O", 0.6518, 0.1533, 0.9865], ["Hf", 0.6988, 0.1872, 0.9276], ["O", 0.8484, 0.9922, 0.856], ["O", 0.3548, 0.0083, 0.8948], ["O", 0.9599, 0.7701, 0.73], ["O", 0.0742, 0.3853, 0.8582], ["O", 0.291, 0.179, 0.626], ["O", 0.1227, 0.8949, 0.9381], ["Hf", 0.1931, 0.0362, 0.9092], ["O", 0.2124, 0.6597, 0.8035], ["O", 0.1964, 0.3618, 0.6737], ["O", 0.6455, 0.7459, 0.6177], ["O", 0.0781, 0.8325, 0.7925], ["O", 0.5503, 0.8408, 0.5268], ["O", 0.0583, 0.3303, 0.9414], ["O", 0.8349, 0.8121, 0.6515], ["Hf", 0.8337, 0.0354, 0.5503], ["O", 0.5778, 0.0021, 0.8271], ["O", 0.3316, 0.9674, 0.6768], ["O", 0.1523, 0.6573, 0.5878], ["O", 0.9731, 0.7399, 0.9369], ["Hf", 0.038, 0.1727, 0.7282], ["O", 0.7798, 0.6525, 0.535], ["O", 0.4679, 0.053, 0.5503], ["O", 0.4125, 0.4806, 0.7317], ["O", 0.1195, 0.6311, 0.4996], ["O", 0.4483, 0.2916, 0.5895], ["La", 0.4958, 0.3151, 0.7655], ["O", 0.6024, 0.5132, 0.7746], ["La", 0.5435, 0.9199, 0.5996], ["O", 0.8507, 0.3817, 0.8468], ["O", 0.9991, 0.8357, 0.8689], ["O", 0.9019, 0.9525, 0.7772], ["Hf", 0.1999, 0.5078, 0.8346], ["O", 0.3589, 0.862, 0.9645], ["O", 0.4281, 0.4895, 0.6249], ["Hf", 0.5182, 0.6037, 0.7334], ["Hf", 0.4904, 0.095, 0.874], ["Hf", 0.8031, 0.7536, 0.5859], ["Hf", 0.9052, 0.6803, 0.8749], ["O", 0.5123, 0.7217, 0.9383], ["Hf", 0.62, 0.6418, 0.898], ["Hf", 0.5074, 0.4346, 0.5616], ["O", 0.2495, 0.8652, 0.7505], ["O", 0.5707, 0.3765, 0.5091], ["Hf", 0.4566, 0.7049, 0.5335], ["O", 0.5064, 0.094, 0.6668], ["O", 0.6955, 0.715, 0.7413], ["Hf", 0.0746, 0.908, 0.7312], ["O", 0.9657, 0.7904, 0.5855], ["O", 0.3961, 0.8793, 0.8306], ["O", 0.0927, 0.4211, 0.5222], ["O", 0.7382, 0.9161, 0.5752], ["O", 0.6055, 0.612, 0.6787], ["O", 0.8476, 0.3958, 0.9754], ["O", 0.2527, 0.4747, 0.8925], ["Hf", 0.8036, 0.4905, 0.5683], ["O", 0.1945, 0.4265, 0.5992], ["O", 0.9385, 0.4069, 0.5898], ["O", 0.9699, 0.263, 0.678], ["O", 0.1624, 0.5959, 0.9569], ["O", 0.1749, 0.9754, 0.842], ["O", 0.4025, 0.6945, 0.6836], ["O", 0.2905, 0.2485, 0.526], ["O", 0.748, 0.9155, 0.7148], ["O", 0.3906, 0.38, 0.9685], ["O", 0.5554, 0.9553, 0.9098], ["La", 0.7535, 0.1481, 0.8045], ["Hf", 0.1417, 0.7378, 0.9188], ["Hf", 0.0913, 0.4795, 0.9169], ["O", 0.7159, 0.0763, 0.6571], ["Hf", 0.4277, 0.846, 0.9014], ["O", 0.8615, 0.4106, 0.5118], ["O", 0.0861, 0.6255, 0.8738], ["O", 0.7095, 0.8485, 0.8122], ["Hf", 0.9221, 0.9176, 0.921], ["O", 0.2193, 0.0115, 0.569], ["O", 0.772, 0.0119, 0.9317], ["O", 0.7553, 0.5775, 0.8616]]}, "definitions": "The barrier for holes is the channel's valence edge less the insulator's, and that for electrons is the insulator's conduction edge less the channel's. By our own rule, the glass's valence edge passes over one filled level for every 20 anions, which in oxides usually puts it 0.2 to 0.7 eV under the highest, and with nitrogen can put it further. Its conduction edge passes over up to as many empty levels that are spread over fewer than ten atoms.", "run_times": ["r²SCAN and HSE06 on the channel's crystal in our DFT code (8 atoms): 118 s on 16 vCPUs (AMD EPYC).", "melt, quench and vibrations of the glass with PET-MAD, 6 runs (87 atoms): 775 to 842 s each on 4 vCPUs (Intel Xeon).", "r²SCAN relaxation of the glass in our DFT code, 6 runs (87 atoms): 113 to 552 s each on 16 vCPUs (AMD EPYC, Intel Xeon).", "levels of the glass in our DFT code, once with HSE06 and twice with dielectric-dependent PBE0, 6 runs (87 atoms): 281 to 565 s each on 16 vCPUs (AMD EPYC).", "melt and quench of the insulator on the channel with PET-MAD, 10 runs (245 atoms): 1,143 to 1,489 s each on 16 vCPUs (AMD EPYC).", "r²SCAN relaxation of the stack in our DFT code, 10 runs (245 atoms): 342 to 859 s each on 16 vCPUs (AMD EPYC, Intel Xeon)."]}